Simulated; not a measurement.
{"property": "binding energies and charge levels of a defect pair", "host": "4H-SiC", "formula": "SiC", "space_group": "P6_3mc", "defect": "O on a site of C next to a vacancy of Si", "symbol": "O_C–v_Si", "method": "The defects' values and the gaps are calculated by DFT, and not measured. The main ones are the hybrid HSE06's, with r²SCAN's beside them where those were obtained. The program is the DFT code (and for some runs version 0.2.0), a plane-wave PAW code, at 420 eV, with one mean-value k-point in each supercell. In every functional the cell is held at r²SCAN's lattice, and the host's sites and the distances between them are r²SCAN's. At each charge r²SCAN relaxed many starts in the small cell (sites, bonds made or broken, spins and random moves), and the best of those in the main cell. HSE06 then relaxed the best few at the charges that might be stable, with further starts where a carrier might settle on one atom. In the main cell the lowest states' energies add r²SCAN's change from that k-point to a 2×2×2 mesh. Charged cells have Kumagai and Oba's correction (Phys. Rev. B 89, 195205), by our own code, with the static permittivity. Band edges are the perfect crystal's in the same functional, a hybrid's from a coarse mesh plus r²SCAN's change to a fine one, and they aren't shifted to the measured gap. As a check of the size, r²SCAN's lowest structures were relaxed again in the large cell. There is no spin–orbit coupling, dispersion term or vibrational energy. Each run's spin is collinear and fixed. Open shells with no net spin were tried only on dangling bonds in a covalent crystal, or where some moments had turned over by themselves. Holes on separate anions were mostly tried only with parallel spins, so their net spin is undecided.", "known_error": "Against 60 measured levels of pairs, most of them in Si and none a deep one in an oxide, this method's HSE06 missed by 0.09 eV on average and by at most 0.42, so close levels or spins may be in the wrong order, and 14 of the 60 came out metastable or at or beyond a band's edge. Against 18 measured binding energies HSE06 missed by 0.21 eV on average and by at most 0.74, nearly always binding too strongly. Other functionals' values weren't checked against measurements. Levels in wide-gap oxides and nitrides are probably less sure, since they move with the share of exact exchange. The large cell moved about 95% of r²SCAN's levels and bindings by 0.09 eV or less, though it tends to move a layered host's further. Searching 61 defects again, with three times the random moves, found a lower state in HSE06 for 5 of them, by 0.2 to 0.5 eV, and at 7 of 183 stable charges.", "definitions": "The two parts are nearest neighbours of their kinds of site, and an interstitial lies beside its partner or on an atom beside it. A binding energy is the separate parts' energy less the pair's, so it's positive where they attract. At a fixed charge the parts share it in the cheapest way that their counted states allow, which may leave a hole (h⁺) or an electron (e⁻) to the crystal. At a given Fermi level each has its own stable charge, and electrons come and go at that level. A neutral defect is the lowest of its neutral state and its charged ones with their carriers given to the crystal, at the band's edge or self-trapped. Each charge has the lowest sites, shape and spin that were found for it, so a level may join states on unlike sites. Levels are thermodynamic. Stable charges, structures and unlabelled values are HSE06's. A level at or just beyond an edge is of a localised state, and may lie inside the real gap, above all where HSE06's is too narrow. Another functional's values are for the same charges, from its own valence band, and may lie outside its own gap. They're left out where no such state was obtained in it, or its lowest isn't counted. A state isn't counted if a carrier has over 30% of its weight spread on the far half of the atoms, so shallow, hydrogen-like levels are missing, and such a donor or acceptor shows as charged across the gap. Nor is one in which the host breaks down at an extreme charge, by joining its anions with more holes than the parts bring or by further atoms leaving their sites, though most that have a milder charge's shape do count, as do most pairs with v_O at +2. Such states weren't searched in full. A state's energy is its cell's less the perfect cell's, with its electrons exchanged at the valence band's top and no reservoir for its atoms. Its nearest atoms are in Å from its middle. An atom's moment is the spin in its share of the cell, which can be a neighbour's dangling bond's. A small v is a vacancy.", "notes_with_values_in_HSE06_unless_they_name_another_method": ["Some of these results are doubtful; see the notes after them."], "band_gap_eV": {"HSE06": 3.14, "r2SCAN": 2.6}, "binding_energies": {"at_fixed_charge": [{"reaction": "O_C(+2) + v_Si(-1) → O_C–v_Si(+1)", "binding_eV": {"HSE06": 3.51, "r2SCAN": 3.37, "r2SCAN_in_the_large_cell": 3.37}}, {"reaction": "O_C(+1) + v_Si(-1) → O_C–v_Si(0)", "binding_eV": {"HSE06": 4.6, "r2SCAN": 4.45, "r2SCAN_in_the_large_cell": 4.42}}, {"reaction": "O_C(0) + v_Si(-1) → O_C–v_Si(-1)", "binding_eV": {"HSE06": 4.96, "r2SCAN": 4.8, "r2SCAN_in_the_large_cell": 4.74}}, {"reaction": "O_C(0) + v_Si(-2) → O_C–v_Si(-2)", "binding_eV": {"HSE06": 5.06, "r2SCAN": 4.85, "r2SCAN_in_the_large_cell": 4.76}}], "by_fermi_level_in_HSE06": [{"fermi_level": "the valence band's top", "reaction": "O_C(+2) + v_Si(0) + e⁻ → O_C–v_Si(+1)", "doubt": "Undecided, since in HSE06 it would move by -0.7 eV with the rearranged states that aren't counted.", "binding_eV": {"HSE06": 2.21}}, {"fermi_level": "mid-gap", "reaction": "O_C(+2) + v_Si(-1) + e⁻ → O_C–v_Si(0)", "binding_eV": {"HSE06": 4.06}}, {"fermi_level": "the conduction band's bottom", "reaction": "O_C(0) + v_Si(-4) → O_C–v_Si(-2) + 2 e⁻", "binding_eV": {"HSE06": 4.58}}], "between_neutral_defects_in_HSE06": {"binding_eV": {"HSE06": 5.64}, "with_their_carriers_in_the_crystal": []}}, "stable_charges_in_HSE06": [1, 0, -1, -2], "charge_transition_levels": [{"transition": "(+1/0)", "above_valence_band_eV": {"HSE06": 1.02, "r2SCAN": 0.61, "r2SCAN_in_the_large_cell": 0.63}, "below_conduction_band_in_HSE06_eV": 2.12}, {"transition": "(0/-1)", "above_valence_band_eV": {"HSE06": 1.97, "r2SCAN": 1.62, "r2SCAN_in_the_large_cell": 1.64}, "below_conduction_band_in_HSE06_eV": 1.17}, {"transition": "(-1/-2)", "above_valence_band_eV": {"HSE06": 2.33, "r2SCAN": 1.98, "r2SCAN_in_the_large_cell": 2.0}, "below_conduction_band_in_HSE06_eV": 0.81}], "parts_alone": {"O_C": {"stable_charges_in_HSE06": [2, 1, 0], "charge_transition_levels": [{"transition": "(+2/+1)", "above_valence_band_eV": {"HSE06": 2.12, "r2SCAN": 1.69, "r2SCAN_in_the_large_cell": 1.68}, "below_conduction_band_in_HSE06_eV": 1.02}, {"transition": "(+1/0)", "above_valence_band_eV": {"HSE06": 2.33, "r2SCAN": 1.97, "r2SCAN_in_the_large_cell": 1.96}, "below_conduction_band_in_HSE06_eV": 0.81}]}, "v_Si": {"stable_charges_in_HSE06": [0, -1, -2, -3, -4], "charge_transition_levels": [{"transition": "(0/-1)", "above_valence_band_eV": {"HSE06": 1.3, "r2SCAN": 0.9, "r2SCAN_in_the_large_cell": 0.9}, "below_conduction_band_in_HSE06_eV": 1.84}, {"transition": "(-1/-2)", "above_valence_band_eV": {"HSE06": 2.42, "r2SCAN": 2.03, "r2SCAN_in_the_large_cell": 2.03}, "below_conduction_band_in_HSE06_eV": 0.72}, {"transition": "(-2/-3)", "above_valence_band_eV": {"HSE06": 2.69, "r2SCAN": 2.34, "r2SCAN_in_the_large_cell": 2.35}, "below_conduction_band_in_HSE06_eV": 0.45}, {"transition": "(-3/-4)", "above_valence_band_eV": {"HSE06": 3.11, "r2SCAN": 2.77, "r2SCAN_in_the_large_cell": 2.73}, "below_conduction_band_in_HSE06_eV": 0.03}], "levels_at_or_just_beyond_an_edge_in_HSE06": [{"transition": "(+1/0)", "above_valence_band_eV": {"HSE06": 0.0, "r2SCAN": -0.17}, "below_conduction_band_in_HSE06_eV": 3.14}]}}, "states": [{"method": "HSE06, with r²SCAN's change to the finer mesh in its energy", "charge": 2, "stable_for_fermi_levels_eV": null, "net_spin_μB": 0, "structure": "One O lies on a 4-fold site of C, with 3 Si at 1.84 to 1.85 Å. A 4-fold site of Si is empty, 2.17 Å from the O. Its largest moments, in μB, are 0.61 on C, -0.55 on C and -0.10 on C. With opposed moments it may be a broken-symmetry stand-in, in which case the true spin state and the gaps to other spins may differ.", "energy_eV": {"HSE06": 324.649}, "of_which_Kumagai_Oba_correction_eV": 0.351}, {"method": "HSE06, with r²SCAN's change to the finer mesh in its energy", "charge": 1, "stable_for_fermi_levels_eV": [0.0, 1.02], "net_spin_μB": 1, "structure": "One O lies 0.31 Å from a 4-fold site of C, with 3 Si at 1.84 Å. A 4-fold site of Si is empty, 2.19 Å from the O. Its largest moments, in μB, are 0.72 on C, 0.71 on C and -0.68 on C. With opposed moments it may be a broken-symmetry stand-in, in which case the true spin state and the gaps to other spins may differ.", "energy_eV": {"HSE06": 324.354}, "of_which_Kumagai_Oba_correction_eV": 0.034, "nearest_atoms": ["O -0.90 0.52 -0.37", "Si -0.67 0.39 -2.18", "Si -0.67 2.19 0.36", "Si -2.24 -0.51 0.36", "C 2.61 0.45 -0.31", "C 0.91 -0.52 2.46", "C 0.91 -2.50 -0.33"], "next_state_found": {"method": "HSE06, with r²SCAN's change to the finer mesh in its energy", "higher_by_eV": {"HSE06": 0.04}, "net_spin_μB": 1, "structure": "One O lies on a 4-fold site of C, with 3 Si at 1.84 to 1.85 Å. A 4-fold site of Si is empty, 2.17 Å from the O. Its largest moments, in μB, are 0.72 on C, 0.72 on C and -0.67 on C. With opposed moments it may be a broken-symmetry stand-in, in which case the true spin state and the gaps to other spins may differ."}}, {"method": "HSE06, with r²SCAN's change to the finer mesh in its energy", "charge": 0, "stable_for_fermi_levels_eV": [1.02, 1.97], "net_spin_μB": 2, "structure": "One O lies 0.33 Å from a 4-fold site of C, with 3 Si at 1.83 Å. A 4-fold site of Si is empty, 2.21 Å from the O. Its largest moments, in μB, are 0.57 on C, 0.55 on C and 0.45 on C.", "energy_eV": {"HSE06": 325.376}, "of_which_Kumagai_Oba_correction_eV": 0, "nearest_atoms": ["O -0.90 0.52 -0.37", "Si -0.66 0.38 -2.18", "Si -2.23 -0.51 0.36", "Si -0.66 2.18 0.36", "C 0.92 -0.53 2.38", "C 2.59 0.43 -0.29", "C 0.92 -2.46 -0.29"], "next_state_found": {"method": "HSE06, with r²SCAN's change to the finer mesh in its energy", "higher_by_eV": {"HSE06": 0.06}, "net_spin_μB": 2, "structure": "One O lies 0.31 Å from a 4-fold site of C, with 3 Si at 1.83 to 1.84 Å. A 4-fold site of Si is empty, 2.19 Å from the O. Its largest moments, in μB, are 0.54 on C, 0.53 on C and 0.52 on C."}}, {"method": "HSE06, with r²SCAN's change to the finer mesh in its energy", "charge": -1, "stable_for_fermi_levels_eV": [1.97, 2.33], "net_spin_μB": 1, "structure": "One O lies 0.33 Å from a 4-fold site of C, with 3 Si at 1.82 to 1.83 Å. A 4-fold site of Si is empty, 2.21 Å from the O. Its largest moments, in μB, are 0.67 on C.", "energy_eV": {"HSE06": 327.348}, "of_which_Kumagai_Oba_correction_eV": 0.284, "nearest_atoms": ["O 0.00 -1.04 -0.37", "Si -1.55 -1.66 0.37", "Si 0.01 -0.76 -2.18", "Si 1.56 -1.65 0.37", "C -0.02 1.05 2.38", "C 1.67 2.02 -0.31", "C -1.70 2.04 -0.31"], "next_state_found": {"method": "HSE06, with r²SCAN's change to the finer mesh in its energy", "higher_by_eV": {"HSE06": 0.14}, "net_spin_μB": 1, "structure": "One O lies 0.31 Å from a 4-fold site of C, with 3 Si at 1.83 Å. A 4-fold site of Si is empty, 2.19 Å from the O. Its largest moments, in μB, are 0.66 on C."}}, {"method": "HSE06, with r²SCAN's change to the finer mesh in its energy", "charge": -2, "stable_for_fermi_levels_eV": [2.33, 3.14], "net_spin_μB": 0, "structure": "One O lies 0.33 Å from a 4-fold site of C, with 3 Si at 1.82 to 1.83 Å. A 4-fold site of Si is empty, 2.21 Å from the O.", "energy_eV": {"HSE06": 329.675}, "of_which_Kumagai_Oba_correction_eV": 0.894, "nearest_atoms": ["O 0.00 -1.04 -0.37", "Si -1.55 -1.65 0.37", "Si 0.00 -0.74 -2.18", "Si 1.56 -1.64 0.37", "C 0.00 1.04 2.42", "C -1.69 2.01 -0.32", "C 1.70 2.01 -0.32"], "next_state_found": {"method": "HSE06, with r²SCAN's change to the finer mesh in its energy", "higher_by_eV": {"HSE06": 0.22}, "net_spin_μB": 0, "structure": "One O lies 0.31 Å from a 4-fold site of C, with 3 Si at 1.82 to 1.83 Å. A 4-fold site of Si is empty, 2.19 Å from the O."}}, {"method": "HSE06, with r²SCAN's change to the finer mesh in its energy", "charge": -3, "stable_for_fermi_levels_eV": null, "net_spin_μB": 1, "structure": "One O lies 0.33 Å from a 4-fold site of C, with 2 Si at 1.72 Å. A 4-fold site of Si is empty, 2.19 Å from the O. Its largest moments, in μB, are 0.26 on Si.", "energy_eV": {"HSE06": 333.772}, "of_which_Kumagai_Oba_correction_eV": 1.787}], "search": {"charges_tried": [-4, -3, -2, -1, 0, 1, 2, 3, 4], "r2SCAN_relaxations_in_the_small_cell": 448, "r2SCAN_relaxations_in_the_main_cell": 99, "HSE06_relaxations": 20}, "host_crystal": {"lattice": "relaxed in r²SCAN", "primitive_cell_Å": ["3.0775 0.0000 0.0000", "-1.5388 2.6652 0.0000", "0.0000 0.0000 10.0765"], "atoms_Å": ["Si 0.0000 0.0000 10.0762", "Si 0.0000 0.0000 5.0380", "Si 0.0000 1.7768 2.5194", "Si 1.5388 0.8884 7.5577", "C 0.0000 0.0000 1.8885", "C 0.0000 0.0000 6.9268", "C 0.0000 1.7768 4.4143", "C 1.5388 0.8884 9.4526"], "static_permittivity_in_r2SCAN_xx_yy_zz": [9.7, 9.7, 10.4], "supercells": {"small": {"atoms": 96, "nearest_image_Å": 10.7}, "main": {"atoms": 160, "nearest_image_Å": 12.3, "matrix": [[0, 4, 0], [2, -1, -1], [-5, -2, 0]], "k_point": [0.188, 0.145, 0.25]}, "large": {"atoms": 320, "nearest_image_Å": 15.9}}}, "notes_on_the_results": {"notes_with_values_in_HSE06_unless_they_name_another_method": ["v_Si(+1) is metastable: in r²SCAN the same atoms are 1.97 eV lower as another defect, which isn't counted and wasn't itself searched. There: One C lies 0.46 Å from a 4-fold site of Si, with 3 C at 1.57 to 1.58 Å. A 4-fold site of C is empty, 2.35 Å from the C. Its largest moments, in μB, are 0.59 on C.", "v_Si(0) has another spin within 0.1 eV, so its spin is undecided.", "v_Si(-4) has a charge correction of 3.2 eV, so its energy is less sure.", "In r²SCAN, at some Fermi levels, the atoms of v_Si are lower as another defect of charge +2, which isn't counted. There: One C lies 0.48 Å from a 4-fold site of Si, with 3 C at 1.53 to 1.54 Å. A 4-fold site of C is empty, 2.36 Å from the C.", "v_Si(+3) has a state in which atoms of the host have joined or left their sites to take the further holes, which isn't counted. It would lie under the less positive charges for a Fermi level below 0.23 eV."]}, "run_times": ["search of many r²SCAN relaxations, four at a time, in the small cell, 14 runs (95 to 96 atoms): 355 to 1,639 s each on 16 vCPUs (AMD EPYC).", "r²SCAN relaxation, in the main cell, 102 runs: 24 to 179 s each on 8 vCPUs (AMD EPYC).", "HSE06 band edges, in the primitive cell (8 atoms): 8 s on 32 vCPUs (AMD EPYC).", "r²SCAN band edges, in the primitive cell, 2 runs (8 atoms): 6 to 10 s each on 32 vCPUs (AMD EPYC).", "HSE06 relaxation, in the main cell, 21 runs: 5 to 15 s each on one H100.", "r²SCAN single point, in the main cell on 2×2×2 k-points, 39 runs: 28 to 105 s each on 16 vCPUs (AMD EPYC, Intel Xeon).", "r²SCAN single point, in the main cell, 16 runs: 22 to 48 s each on 8 vCPUs (AMD EPYC).", "r²SCAN relaxation, in the large cell: 31 s on 32 vCPUs (AMD EPYC).", "r²SCAN relaxation, in the large cell, 5 runs: 5 to 7 s each on one H100."]}